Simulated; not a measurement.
{"formula": "SrLaGa4", "space_group": "Immm", "property": "electric field gradients and quadrupole couplings", "method": {"name": "r²SCAN", "program": "dft", "known_error": "In our tests on 74 crystals, 83 quadrupole couplings of various elements lay typically 10% from the measured ones, and within 25% four times in five, though small ones can be far off."}, "notes": ["The gradients are for atoms at rest. Vzz is the tensor's principal value of largest size. A coupling is the size of eQVzz/h, for the isotope's tabulated quadrupole moment Q (Stone, IAEA, INDC(NDS)-0833, 2021)."], "caution": "Some of these results are doubtful; see the notes after them.", "structure": {"cell": {"a": 4.302, "b": 7.451, "c": 9.238}, "sites": [["Sr", "2a", 0, 0, 0], ["La", "2c", 0.5, 0.5, 0], ["Ga", "8l", 0, 0.3322, 0.2406]], "relaxed_in": "r²SCAN", "starting_structure": "a calculated one from the Alexandria database"}, "values": {"sites": {"Sr": {"Vzz_1e21_V_per_m2": -2.26, "asymmetry": 0.12, "isotope": "87Sr", "quadrupole_coupling_size_MHz": 16.7, "highest_NQR_line_MHz": 2.78}, "La": {"Vzz_1e21_V_per_m2": -3.78, "asymmetry": 0.08, "isotope": "139La", "quadrupole_coupling_size_MHz": 18.8, "highest_NQR_line_MHz": 4.03}, "Ga": {"Vzz_1e21_V_per_m2": 2.29, "asymmetry": 0.26, "Vzz_axis": "at 79° to its shortest bond (to Ga)", "isotope": "69Ga", "quadrupole_coupling_size_MHz": 9.47, "highest_NQR_line_MHz": 4.79}}}, "ground_state": {"method": "r²SCAN", "program": "dft", "energy_above_hull_meV_per_atom": 13, "magnetic_order": "none"}, "notes_on_the_results": {"notes": ["By Löwdin's projections, Ga's p orbital along the axis of Vzz holds 0.81 electrons, and the two across it 0.77 each on average. These counts move charge from anions to cations, so they compare only between sites with like neighbours, and to about 0.03 electron. In our tests an imbalance of under 0.2 electron followed the gradient poorly.", "At Sr and La, a coarser mesh of k-points may change the gradient by up to a quarter, or by 0.04 × 10²¹ V/m² where it is small."]}, "run_times": {"this_property": ["r²SCAN single point with electric field gradients (6 atoms, 2,880 k-points): 11 s on 16 vCPUs (AMD EPYC).", "r²SCAN single point with electric field gradients (6 atoms, 1,215 k-points): 27 s on 4 vCPUs (AMD EPYC).", "r²SCAN single point (6 atoms, 576 k-points): 20 s on 4 vCPUs (AMD EPYC).", "Together these used 6.1 vCPU-minutes."]}}